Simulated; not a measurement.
{"formula": "Na2HPO3", "space_group": "P2_1/c", "property": "lattice thermal conductivity", "of": {"temperature_K": 600}, "method": {"name": "the phonons' Boltzmann equation with three-phonon, four-phonon and isotope scattering, and wave-like tunnelling between branches, on forces from r²SCAN", "program": "The DFT code, phono3py 4.13 and FourPhonon 1.3, with our own scripts for the force constants", "known_error": "In our tests near 300 K, some in PBEsol, crystals that were too anharmonic for this method or had imaginary modes came out at 0.3 to 4 times the measured value."}, "notes": ["The crystal is taken as perfectly ordered, and any mixing of its elements on one kind of site, as in a solid solution, would usually lower the conductivity, and greatly if their masses differ widely.", "An element's sites are numbered in the order in which the structure lists them.", "Wavevectors q are in the reciprocal axes of the conventional cell.", "The remaining notes are on the crystal's structure and ground state.", "The gap in r²SCAN is typically 20 to 30% too narrow, by our tests."], "caution": "Some of these results are doubtful; see the notes after them.", "structure": {"cell": {"a": 4.987, "b": 6.92, "c": 10.723, "beta": 115.47}, "sites": [["Na", "4e", 0.0258, 0.0615, 0.2552], ["Na", "4e", 0.381, 0.1957, 0.6056], ["H", "4e", 0.4246, 0.5692, 0.5864], ["P", "4e", 0.2573, 0.7383, 0.5729], ["O", "4e", 0.0117, 0.1851, 0.9017], ["O", "4e", 0.1694, 0.6902, 0.9252], ["O", "4e", 0.4631, 0.6232, 0.1846]], "relaxed_in": "r²SCAN", "starting_structure": "a calculated one from the Materials Project"}, "values": {"conductivity_W_per_m_K": null}, "ground_state": {"method": "r²SCAN", "program": "dft", "energy_above_hull_meV_per_atom": 0, "magnetic_order": "none"}, "notes_on_the_results": {"notes": ["The conductivity isn't settled, since the calculation gives its phonons a mean width of 10.4% of their frequencies, which is too wide for the method, whose limit is 8%. That width may be the method's error, since the crystal has stiff bonds, with phonons up to 2433 cm⁻¹, and where such bonds swing, as in a molecular ion, this method can overstate four-phonon scattering. Without four-phonon scattering, whose calculated rates are unsure once they are so high, the mean width would be 3.9%. The fitted force constants give no imaginary phonon.", "The solution itself came to 1.18 W/(m K), as a mean over directions. That and the figures below may be far off, and count as no values. In our tests, crystals that were too anharmonic mostly came out at 0.4 to 0.9 times their measured conductivities, but CuI at 4 times. The force constants were fitted to the forces in 70 randomly displaced supercells, with Born charges found by perturbation theory with r²SCAN.", "By direction, the solution came to 1.18 W/(m K) along a, 1.11 along b and 1.25 along c.", "The heat capacity is 2.91 MJ/(m³ K). In displacements as large as classical thermal motion's, the cubic forces are 23% of the harmonic ones. The strongest bonds set that figure, which says little of a loosely held atom. Over all the modes, most of which carry little heat, the phonons' widths are on average 10.4% of their frequencies, and would be 3.9% without four-phonon scattering. Four-phonon collisions make 33% of the scattering of those that carry the heat.", "Half of the heat is carried by phonons below 52 cm⁻¹, and nine tenths below 153, in a spectrum that reaches 2433 and whose widest gap runs from 1166 to 2413. Half is carried by free paths of over 4.9 nm, in modes that hold 0.68% of the heat capacity. Half is carried by phonons that are faster than 2.7 km/s, and half by those that live longer than 1.8 ps. These medians follow whichever modes still carry the heat, so more scattering can raise them.", "By frequency, in steps of 25 cm⁻¹ from zero, the shares of the heat are 11, 31, 26, 11, 5, 4, 3, 1, 1 and 1%, with 4% above 250. By branch, counted from the lowest at each wavevector, the first 6 carry 29, 22, 14, 7, 7 and 1%, and the other 78 together 20%.", "These are the 8 modes with the largest shares of the heat on this mesh of 189 wavevectors, each with its number of equivalent wavevectors, its frequency, speed and lifetime, and their joint share: branch 1 at q = (0, 1/7, 0), ×2, 19 cm⁻¹, 2.7 km/s, 23 ps, 5.0%; branch 3 at q = (0, 1/7, 0), ×2, 32 cm⁻¹, 4.4 km/s, 6.4 ps, 3.9%; branch 1 at q = (1/9, 0, 0), ×2, 22 cm⁻¹, 2.7 km/s, 13 ps, 3.8%; branch 3 at q = (1/9, 0, 0), ×2, 39 cm⁻¹, 5.0 km/s, 3.3 ps, 3.2%; branch 3 at q = (1/9, 1/7, 0), ×4, 50 cm⁻¹, 4.4 km/s, 2.3 ps, 3.0%; branch 2 at q = (1/9, 1/7, −1/3), ×4, 40 cm⁻¹, 2.9 km/s, 3.8 ps, 2.6%; branch 1 at q = (0, 1/7, 1/3), ×4, 39 cm⁻¹, 2.6 km/s, 4.0 ps, 2.2%; branch 5 at q = (0, 1/7, 1/3), ×4, 79 cm⁻¹, 5.3 km/s, 0.94 ps, 2.1%. The modes nearest Γ also stand for the longer waves that the mesh misses, so their shares, and those of the lowest frequencies, depend on the mesh. The four-phonon rates are sampled at random, so the lifetime and share of a mode that is scattered mostly that way can be far off.", "It would be 38% higher without four-phonon scattering, the same with one isotope of each element, and the same by relaxation times, which treat every collision as resisting the flow. Tunnelling between modes gives 52% of it, or 0.61 W/(m K), which is left out of the shares of the heat above. Our own correction for the longest sound waves, which phono3py's mesh samples poorly, gives 8% of the conductivity. In grains of 100 nm, whose walls scatter every phonon, it is 1.13 W/(m K), or 96% as much. That includes 0.61 W/(m K) of tunnelling, which was calculated again with the walls' scattering added to the modes' widths. Of the heat in those grains, tunnelling aside, half is carried below 59 cm⁻¹ and nine tenths below 158, and the lowest three branches carry 62%. With tunnelling, the conductivity within such a grain is 1.14 W/(m K) along a, 1.03 along b and 1.22 along c. Tunnelling isn't calculated again for the mean values without four-phonon scattering and with one isotope of each element, but is held at 0.61 W/(m K).", "By the fitted force constants, the lowest optical mode at Γ is 51 cm⁻¹, with 52% of its kinetic energy on Na (38% on Na2 and 14% on Na1) and 44% on O (22% on O2 and 21% on O3); and the lowest mode of the waves that double the cell, at q = (0, 0, 1/2), is 48 cm⁻¹, with 41% of its kinetic energy on Na (24% on Na2 and 17% on Na1), 37% on O (15% on O3 and 11% on O1) and 21% on P. A mode can be low because its atoms are heavy, so these shares needn't show which atom is held most loosely.", "At 600 K its phonons are strongly damped. Heat then also shifts their frequencies, which is left out, and can change the value by a third or more. The widths and the four-phonon share may be too high, and the conductivity too low, since the crystal has stiff bonds, with phonons up to 2433 cm⁻¹, and where such bonds swing, as in a molecular ion, this method can overstate four-phonon scattering. Hydrogen's zero-point motion is large, and its effect on the force constants is left out. In our test, r²SCAN gave LiH 1.5 times its measured conductivity, and NaH 3 times a pressed pellet's.", "A separate calculation of its harmonic spectrum, by frozen waves, found no imaginary mode at its own wavevectors."]}, "run_times": {"this_property": ["Drawing of randomly displaced supercells: 4 s on 4 vCPUs (AMD EPYC).", "r²SCAN single point, 74 runs: from 5 s (84 atoms, 3 k-points) to 25 s (140 atoms, 6 k-points) on 16 vCPUs, summing to 14 min.", "r²SCAN DFPT permittivity and Born charges with their ground state (28 atoms, 30 k-points, further k-points of its own for the field's response): 13 s on 16 vCPUs (AMD EPYC).", "phono3py and FourPhonon, phonon Boltzmann transport with three-phonon scattering and randomly sampled four-phonon processes, after a fit of force constants to given forces (28 atoms, 189 three-phonon q-points): 11 min on 16 vCPUs (AMD EPYC).", "Together these used 6.6 vCPU-hours."]}}